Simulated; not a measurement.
{"property": "migration barrier of a dopant or an impurity", "host": "SnO2", "host_structure": "rutile", "guest": "Hf", "defect": "interstitial Hf", "charge": 4, "unpaired_electrons": 0, "choice_of_charge": "A rough first look in r²SCAN tried the charges +4, +3 and +2. This one was taken as the lowest of those over part of the gap. It needn't be the stable one at a given Fermi level.", "definition": "The highest point of the lowest path that was found on which the guest can travel without end in at least one direction, counted from the defect's lowest form (a form is a relaxed local minimum), at a fixed charge and spin. As for diffusion in equilibrium, the path needn't pass through that form, though a guest that starts there has to get out of it first. The guest may take a host atom's site while that atom stays beside it (within 3.3 Å for the lowest form, unless the path has a lower one, and about 4.7 Å on the way, or 0.3 Å more in the larger cell). It leaves out the energy to form the defect, and any trapping at others.", "method": "Plane-wave PAW DFT in our DFT code, on the host's r²SCAN lattice, with the supercell fixed and all atoms free. Forms were relaxed from many starts and joined by climbing-image elastic bands, in r²SCAN at 420 eV, in 72 sites with one mean-value k-point. The search then went on from its low forms and hops in 270 sites with one mean-value k-point. In all it took 73 relaxations and 48 bands in r²SCAN. r²SCAN's barrier is from single points on the deciding structures, at 520 eV with 2×2×2 k-points. HSE06's adds to each of those the change from r²SCAN to HSE06 in the 72-site cell, where both relaxed the forms and the bands. HSE06 had no search of its own. The barrier has no spin polarisation. Single points at 420 eV, with the searches' k-points, then tested the lowest form and the highest saddle against r²SCAN's triplet and, if that lay under 2.5 eV above, against a start with opposite spins. Warnings about magnetism can come from those. A charged cell has a uniform background, and no correction, which would nearly cancel in a barrier. There is no zero-point, thermal, spin–orbit or added dispersion term.", "known_errors": "Against measured barriers of interstitials, r²SCAN missed 13 in covalent semiconductors, mostly silicon, by 0.11 eV on average (at worst 0.75 too low); 5 of H, Li and He in TiO₂, SnO₂ and In₂O₃ by 0.42 eV on average (at worst 1.15 too low); and 10 loosely measured ones, most in nitrides, by 0.43 eV on average (at worst 1.15 too low). HSE06 did about as well. None was of a halogen or in HfO₂, ZrO₂ or Al₂O₃, and a measured barrier can include trapping or be along a harder direction. The search can miss a lower form or path. A second one, with other random starts and twice the effort, moved 3 of 97 barriers by over 0.1 eV. VASP, on the same structures, came within 0.02 eV of 18 r²SCAN barriers of closed-shell defects in hosts with a gap, on average, and 0.11 at worst.", "migration_barrier_eV": {"r2SCAN": 1.22, "HSE06": 1.25}, "r2SCAN_barrier_is_for_travel": "along [0 0 1]", "directions": {"about": "These are r²SCAN's as relaxed, and those by extent count from form A. Directions and planes are in the conventional cell, and stand for their equivalents, which together may span more dimensions than one path does. All but the lowest had a lighter search, and so are upper bounds.", "r2SCAN_barriers_by_extent_of_travel_eV": {"along [0 0 1]": 1.22, "in all three dimensions": 1.76}}, "path": {"about": "Structures and energies here are r²SCAN's as relaxed, before the final single points, and energies count from form A. A letter stands for all of a form's copies by symmetry, and a hop may be taken either way. Up to five of the lowest forms are listed, with those on the path. Other atoms than those named may lie well off their sites.", "forms": {"A": {"r2SCAN_energy_eV": 0.0, "is": "Hf 0.7 Å from a site of Sn, with a displaced Sn atom 2.9 Å from it. Nearest to the guest are 3 O at 1.93 to 1.96 Å and 2 O at 2.36 Å."}, "B": {"r2SCAN_energy_eV": 0.16, "is": "Hf 0.3 Å from a site of Sn, with a displaced Sn atom 3.2 Å from it. Nearest to the guest are 4 O at 1.96 to 2.09 Å and 2 O at 2.29 to 2.32 Å."}, "C": {"r2SCAN_energy_eV": 0.42, "is": "Hf between the sites, with a displaced Sn atom 3.7 Å from it. Nearest to the guest are 4 O at 1.93 to 2.07 Å."}, "D": {"r2SCAN_energy_eV": 0.82, "is": "Hf between the sites. Nearest to the guest are 6 O at 2.00 to 2.10 Å."}}, "hops": [{"hop": 1, "between": ["C", "A"], "largest_moves": "Hf by 1.2 Å", "r2SCAN_energies_along_it_eV": [0.42, 0.5, 0.59, 0.4, 0.1, 0.0]}, {"hop": 2, "between": ["D", "C"], "largest_moves": "Sn by 1.4 Å and Hf by 0.6 Å", "r2SCAN_energies_along_it_eV": [0.82, 0.83, 0.66, 0.53, 0.42]}, {"hop": 3, "between": ["D", "D"], "largest_moves": "Hf by 1.6 Å", "r2SCAN_energies_along_it_eV": [0.82, 1.01, 1.22, 1.01, 0.82], "is_the_highest": true}], "a_sequence_of_hops_that_repeats": [1, 2, 3, 2, 1], "at_the_highest_saddle": "Nearest to the guest are 4 O at 1.98 Å."}, "r2SCAN_as_relaxed_by_sites_in_the_supercell_eV": {"72": 1.25, "270": 1.22, "72, for the larger cell's form and saddle": 1.25}, "structures": {"about": "The cells are the host's r²SCAN ones. The atoms are those within 4.5 Å of the guest, in Å from it, as r²SCAN relaxed them. The saddle needn't lie beside the lowest form.", "space_group": "P4_2/mnm (136)", "conventional_cell_ang": [[4.76, 0.0, 0.0], [0.0, 4.76, 0.0], [0.0, 0.0, 3.2]], "supercell_ang": [[14.28, 0.0, 0.0], [0.0, 14.28, 0.0], [0.0, 0.0, 16.002]], "lowest_form": ["Hf 0.00 0.00 0.00", "O -1.69 -0.92 0.00", "O 0.82 -0.34 1.75", "O 0.82 -0.34 -1.75", "O -0.99 1.62 1.40", "O -0.99 1.62 -1.40", "O 1.49 1.90 0.00", "O 1.09 -2.38 0.00", "Sn -0.18 2.93 0.00", "O 3.10 -0.81 0.00", "Sn -0.16 0.66 3.23", "Sn -0.16 0.66 -3.23", "Sn 2.30 -1.80 1.65", "Sn 2.30 -1.80 -1.65", "Sn -2.64 -1.81 1.63", "Sn -2.64 -1.81 -1.63", "O -1.65 -0.77 3.15", "O -1.65 -0.77 -3.15", "O -1.13 -3.22 -1.60", "O -1.13 -3.22 1.60", "O 1.30 2.13 3.14", "O 1.30 2.13 -3.14", "O -3.51 2.06 0.00", "Sn -0.20 -4.11 0.00", "Sn 2.43 3.00 1.66", "Sn 2.43 3.00 -1.66", "O -4.03 -0.30 1.59", "O -4.03 -0.30 -1.59", "O 3.75 1.51 1.60", "O 3.75 1.51 -1.61", "O 1.31 -2.70 3.21", "O 1.31 -2.70 -3.21", "Sn -2.77 2.98 -1.66", "Sn -2.77 2.98 1.66", "O -1.80 4.05 0.00", "O -3.52 -2.70 0.00"], "highest_saddle": ["Hf 0.00 0.00 0.00", "O 0.97 1.56 -0.73", "O -1.56 0.97 0.73", "O -0.97 -1.56 -0.73", "O 1.56 -0.97 0.73", "O -1.36 0.78 -2.15", "O -0.78 -1.36 2.15", "O 0.78 1.36 2.15", "O 1.36 -0.78 -2.15", "Sn -2.81 -0.04 -0.86", "Sn -0.04 2.81 0.86", "Sn 2.81 0.04 -0.86", "Sn 0.04 -2.81 0.86", "Sn -0.01 2.45 -2.42", "Sn -2.45 -0.02 2.42", "Sn 2.45 0.02 2.42", "Sn 0.02 -2.45 -2.42", "O -0.95 3.35 -0.82", "O -3.35 -0.95 0.82", "O 0.95 -3.35 -0.82", "O 3.35 0.95 0.82", "O -3.34 -0.99 -2.48", "O -0.99 3.34 2.48", "O 0.99 -3.34 2.48", "O 3.34 0.99 -2.48", "O -1.43 0.88 3.96", "O 0.88 1.43 -3.96", "O -0.88 -1.43 -3.96", "O 1.43 -0.88 3.96", "O -3.95 1.54 -0.81", "O 1.54 3.95 0.81", "O 3.95 -1.54 -0.81", "O -1.54 -3.95 0.81"]}, "warnings_in_any_run_including_those_set_aside": {"cutoff_below_recommended": "The cutoff of 420 eV is below the recommended 500 eV.", "changed_orbitals": "An atom's p, d or f electrons moved to other orbitals or atoms between two SCF runs.", "lost_moment": "An atom or the cell lost its initial magnetic moment.", "neb_end_point": "The last end point is at least 0.121 eV higher than another geometry on the same side of the energy maximum, so the barrier from this end point is underestimated.", "no_starting_moments": "The calculation may have missed a lower-energy magnetic state."}, "run_times": ["a first look at one charge, with several r²SCAN relaxations side by side, in our DFT code (73 atoms): 248 s on 16 vCPUs (AMD EPYC).", "a stretch of the search, which is many r²SCAN relaxations and elastic bands, in our DFT code, 3 runs (73 to 271 atoms): 1,817 to 6,776 s each on 16 vCPUs (AMD EPYC).", "r²SCAN single point, in our DFT code, 2 runs (73 atoms): 11 to 14 s each on 16 vCPUs (AMD EPYC).", "r²SCAN single point, at the higher cutoff and on the finer mesh, in our DFT code, 3 runs (271 atoms): 301 to 375 s each on 16 vCPUs (AMD EPYC).", "relaxations in r²SCAN and then in HSE06, in our DFT code, 2 runs (73 atoms): 68 to 71 s each on 16 vCPUs (AMD EPYC).", "elastic bands in r²SCAN and then in HSE06, with their ends' relaxations, in our DFT code (73 atoms): 259 s on 16 vCPUs (AMD EPYC).", "HSE06 single point, in our DFT code (73 atoms): 45 s on 16 vCPUs (AMD EPYC).", "r²SCAN single points that test a closed shell against spin-polarised states, in our DFT code, 3 runs (73 to 271 atoms): 38 to 657 s each on 16 vCPUs (AMD EPYC)."]}